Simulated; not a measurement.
{"formula": "CaGeO3", "space_group": "I4_1/a", "property": "large polarons", "method": {"name": "r²SCAN, by Fröhlich's model and Feynman's solution of it, from the band masses, the Born charges and the vibrations at Γ", "program": "dft", "known_error": "In our tests on six simple semiconductors and halides, the electrons' coupling lay within 20% of the value that follows from measurements in five (listed by Devreese, arXiv:cond-mat/0004497) and was half of it in CuCl (whose measured phonon we took from memory), and holes, edges of d or f bands and compounds of Pb, Bi or Po weren't tested."}, "notes": ["Masses are in electron masses, at the polar phonons' energy from each band edge, and α is the Fröhlich coupling. The model leaves out short-range forces, which can trap a carrier whatever its α.", "Here k is in the reciprocal vectors of the cell that is given.", "The remaining notes are on the crystal's structure and ground state.", "The measured crystal that matches it was made under high pressure, and may be only metastable at normal pressure.", "The gap in r²SCAN is typically 20 to 30% too narrow, by our tests."], "structure": {"origin_choice": 2, "cell": {"a": 12.519, "c": 12.363}, "sites": [["Ca", "8c", 0, 0, 0], ["Ca", "8e", 0, 0.25, 0.373], ["Ca", "16f", 0.1244, 0.0034, 0.2473], ["Ge", "4a", 0, 0.25, 0.125], ["Ge", "4b", 0, 0.25, 0.625], ["Ge", "8d", 0, 0, 0.5], ["Ge", "16f", 0.1266, 0.0148, 0.7429], ["O", "16f", 0.0305, 0.0666, 0.8292], ["O", "16f", 0.0406, 0.1468, 0.5346], ["O", "16f", 0.0423, 0.4569, 0.3606], ["O", "16f", 0.0677, 0.3332, 0.0331], ["O", "16f", 0.1391, 0.4739, 0.5563], ["O", "16f", 0.1717, 0.0384, 0.0503]], "relaxed_in": "r²SCAN", "starting_structure": "a measured one from the Crystallography Open Database"}, "values": {"electron_frohlich_coupling": 1.81, "electron_polaron_binding_meV": 128, "electron_polaron_mass_m_e": 0.61, "hole_frohlich_coupling": 6.86, "hole_polaron_binding_meV": null, "hole_polaron_mass_m_e": null, "mean_longitudinal_polar_phonon_meV": 69}, "ground_state": {"method": "r²SCAN", "program": "dft", "energy_above_hull_meV_per_atom": 0, "magnetic_order": "none"}, "notes_on_the_results": {"notes": ["ε∞ is 3.42 and ε₀ is 10.2, and 1/ε∞ − 1/ε₀, as a mean over directions, is 0.195. The longitudinal polar modes that screen most lie between 45 and 101 meV.", "Electrons, at Γ: the conductivity mass is 0.43, and α uses ⟨√m⟩² = 0.42. Summed over the polar modes, α is 1.81, and with a mean phonon of 69 meV the length √(ħ/2mω) is 11.4 Å. The polaron is bound by 128 meV, and its mass is 0.61.", "Holes, at the zone-boundary point k = (1, 0, 0): the conductivity mass is 9.5, and α uses ⟨√m⟩² = 6.1, over 2 bands. Summed over the polar modes, α is 6.86, and with a mean phonon of 69 meV the length √(ħ/2mω) is 3.0 Å. The polaron is bound by 547 meV, and its mass is 130. The bands' mixing, which is left out, would make the polaron heavier. By direction and band, the masses run from about 2.4 to 12 or more, so one mass stands for them only roughly. The polaron's binding and mass count as no value, since so strongly coupled a carrier may well trap itself and hop, which a large polaron's model doesn't describe. Many carriers would lie further from the edge than the band was followed, so the conductivity mass and the polaron's mass are rough.", "Each band within 0.12 eV of an edge is calculated out to 0.4 Å⁻¹ from it, and interpolated smoothly between the calculated directions. The conductivity mass is from the carriers' mean squared speed in those bands, by Boltzmann's weights. Their kT is set to two fifths of the phonons' energy, so that a parabolic band's current would be carried at that energy.", "For the coupling and the range of masses, a band is taken as a parabola in each direction, which understates α and the polaron's mass where it flattens further out. Where it doesn't reach the phonons' energy, the parabola is fitted where it comes nearest to that, and is rough. In the coupling, a split-off band counts by its Boltzmann factor at 300 K, or is left out if it's over 0.04 eV away and flat in some direction. A polaron's mass is the conductivity mass times the factor that Feynman's whole solution gives for the ellipsoid that best fits its band."]}, "run_times": {"this_property": ["r²SCAN DFPT Γ-point phonons, permittivity and Born charges with their ground state (80 atoms, 16 k-points, further k-points of its own for the field's response): 5.7 min on 16 vCPUs (AMD EPYC).", "r²SCAN single point with band energies, 2 runs (80 atoms, 16 k-points, bands at 49 k-points): 62 to 77 s each on 16 vCPUs (AMD EPYC).", "Together these used 2.1 vCPU-hours."]}}